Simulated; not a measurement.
{"formula": "Mg3PdO2(BO3)2", "space_group": "C2/m", "property": "relaxed structure and formation energy", "method": {"name": "r²SCAN", "program": "dft", "known_error": "On oxides and halides in our tests, it missed measured formation enthalpies by 0.07 eV per atom and volumes by 1% on average. Its competing phases and elements may have used any of our builds. Put on one zero, their energies agreed within 0.13 meV per atom in nine of ten, but about one magnetic run in fifty ended in another state."}, "notes": ["A learned potential took the relaxation's first steps, and DFT finished it. No distortion of lower symmetry was looked for, except any that an order of spins or orbitals brings, so the crystal may be unstable against one.", "The hull is built from a list of measured and predicted phases of these elements, in the same method. Most of those were relaxed by a learned potential and then loosely by DFT, which in a few left the potential's cell as it was.", "In our tests the cohesive energies of 22 transition metals missed by 0.4 eV per atom on average, and a compound carries its elements' errors in proportion.", "A label such as Mg1 counts that element's sites, in the structure's order.", "Our list of phases has no other structure of this formula, so none was compared.", "In our tests on compounds of Rh, Ir, Pd, Pt or Au with oxygen or a halogen, the gap in r²SCAN was typically 30 to 50% narrower than HSE06's, which may itself be too wide."], "values": {"formation_energy_eV_per_atom": -2.414, "energy_above_hull_meV_per_atom": 0, "cohesive_energy_eV_per_atom": 5.58, "band_gap_eV": 1.93, "gap_is_direct": false, "least_direct_gap_eV": 2.15, "density_g_per_cm3": 4.04, "volume_Å3_per_atom": 9.67, "magnetic_order": "none", "dimensions_of_bonding": 3, "is_polar": false, "nearest_neighbours_Å": {"B–O": 1.34, "Pd–O": 2.01, "Mg–O": 2.03}, "neighbours": {"Mg1 and Mg2": "6 O at 2.03 to 2.14 Å [MgO₆ octahedron, angles 83 to 99°]", "Pd": "6 O at 2.01 Å [PdO₆ octahedron, angles 80 to 100°]", "B": "3 O (1 at 1.34, 1 at 1.36 and 1 at 1.44 Å)", "O1": "2 Pd at 2.01 Å and 2 Mg at 2.04 and 2.11 Å", "O2": "1 B at 1.36 Å and 3 Mg (1 at 2.10 and 2 at 2.14 Å)", "O3": "1 B at 1.34 Å and 2 Mg at 2.03 Å", "O4": "1 B at 1.44 Å, 1 Pd at 2.01 Å and 2 Mg at 2.09 Å"}, "shortest_distances_of_other_pairs_Å": {"Mg–Pd": 3.03, "Mg–Mg": 3.09, "Pd–Pd": 3.09}, "lowest_mixture_of_other_formulas": [{"formula": "Mg2B2O5", "space_group": "P2_1/c", "share_of_atoms": 0.643, "formation_energy_eV_per_atom": -2.85, "structure_is_from": "the Materials Project"}, {"formula": "Mg2PdO4", "space_group": "Cmmm", "share_of_atoms": 0.2, "formation_energy_eV_per_atom": -1.952, "structure_is_by_analogy": true}, {"formula": "MgPd3O6", "space_group": "Cmmm", "share_of_atoms": 0.143, "formation_energy_eV_per_atom": -1.053, "structure_is_by_analogy": true}, {"formula": "O2", "space_group": "C2/m", "share_of_atoms": 0.014, "formation_energy_eV_per_atom": -0.028, "structure_is_from": "the Materials Project"}], "energy_above_that_mixture_meV_per_atom": -40}, "structure": {"cell": {"a": 16.832, "b": 3.09, "c": 5.203, "beta": 90.39}, "sites": [["Mg", "2a", 0, 0, 0], ["Mg", "4i", 0.1847, 0, 0.3356], ["Pd", "2d", 0, 0.5, 0.5], ["B", "4i", 0.3508, 0, 0.1585], ["O", "4i", 0.0591, 0, 0.3428], ["O", "4i", 0.3086, 0, 0.3801], ["O", "4i", 0.3227, 0, 0.9169], ["O", "4i", 0.4362, 0, 0.1715]], "relaxed_in": "r²SCAN", "before_relaxation": {"source": "a guess, made by putting other elements into another crystal's structure, and relaxing or resizing it with learned potentials", "space_group": "C2/m", "cell": {"a": 16.84, "b": 3.099, "c": 5.193, "beta": 90.32}, "sites": [["Mg", "2a", 0, 0, 0], ["Mg", "4i", 0.1848, 0, 0.3356], ["Pd", "2d", 0, 0.5, 0.5], ["B", "4i", 0.351, 0, 0.1585], ["O", "4i", 0.059, 0, 0.3431], ["O", "4i", 0.3086, 0, 0.3803], ["O", "4i", 0.3221, 0, 0.917], ["O", "4i", 0.4358, 0, 0.1701]]}}, "notes_on_the_results": {"notes": ["Through its 6 O, Mg1 shares edges with 2 Mg and 4 Pd, and corners with 2 Mg (Mg–O–Mg 118°) and 4 B. Through its 6 O, Mg2 shares edges with 4 Mg, and corners with 1 Mg (Mg–O–Mg 118°), 2 Pd and 5 B. Through its 6 O, Pd shares edges with 4 Mg and 2 Pd, and corners with 4 Mg and 2 B. Through its 3 O, B shares corners with 7 Mg and 1 Pd.", "The formation energy is relative to hcp Mg, fcc Pd (ferromagnetic in r²SCAN, unlike the real metal; the moments lower that metal by about 10 meV per Pd atom), α-rhombohedral B and O₂ molecules.", "The relaxed crystal is itself among the listed phases, one built by analogy with a form of Mg₃PtB₂O₈.", "No moments survive from a start with parallel spins.", "The band gap is indirect, from Γ to a point near k = (0, 0.39, 0). The least direct gap lies at the zone-boundary point k = (1, 0, −0.5). Here k is in the reciprocal axes of the conventional cell."]}, "run_times": {"relaxation_and_ground_state": ["The learned potential PET-MAD, first guess at the structure, which DFT may not use (14 atoms): 12 s on 4 vCPUs (AMD EPYC).", "r²SCAN single point, 2 runs (14 atoms): 12 s (80 k-points, spin-polarised) and 15 s (288 k-points) on 4 vCPUs.", "r²SCAN relaxation (14 atoms, 80 k-points, 5 steps): 8 s on 16 vCPUs (AMD EPYC).", "r²SCAN single point with band energies (14 atoms, 80 k-points, bands at 133 k-points): 6 s on 16 vCPUs (AMD EPYC).", "r²SCAN single point with band energies (14 atoms, 80 k-points, bands at 45 k-points): 16 s on 4 vCPUs (Intel Xeon).", "Together these used 7.4 vCPU-minutes."]}}